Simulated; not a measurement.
{"formula": "CaIrO4", "space_group": "P2_1", "property": "vacancy", "of": {"defect": "O vacancy", "site": ["O", "2a", 0.3536, 0.7079, 0.8014], "charge": 0}, "method": {"name": "r²SCAN supercell, relaxed in a fixed cell", "program": "dft", "known_error": "In 25 pure metals the vacancy's energy was 0.3 eV from the measured one on average and up to 1.1 eV off, and O's in twelve oxides 0.8 eV and up to 1.9; no alloy or metallic compound was checked, and of magnetic compounds only two oxides, whose O vacancies were 0.3 and 0.9 eV too high."}, "notes": ["It is in an antiferromagnetic supercell of 96 atoms that repeats every 10.6 Å.", "An element's sites are numbered in the order in which the structure lists them.", "The values leave out spin–orbit coupling.", "The remaining notes are on the crystal's structure and ground state.", "Without a U, r²SCAN can turn an insulating oxide or halide with moments into a metal.", "The magnetic orders were compared without spin–orbit coupling, which is strong on Ir, and can change which is lowest.", "r²SCAN can give a metal moments that are too large, or that the real one lacks, and can choose the wrong order."], "caution": "Some of these results are doubtful; see the notes after them.", "values": {"formation_energy_with_its_atom_put_in_its_element_eV": 1.79, "the_same_with_no_atom_moved_eV": 2.47, "element_as": "O₂ molecules", "change_of_net_moment_muB": 0.7}, "structure": {"cell": {"a": 5.324, "b": 4.898, "c": 5.753, "beta": 101.96}, "sites": [["Ca", "2a", 0.2466, 0, 0.0677], ["Ir", "2a", 0.2475, 0.5602, 0.5005], ["O", "2a", 0.0219, 0.87, 0.382], ["O", "2a", 0.1437, 0.4235, 0.191], ["O", "2a", 0.3536, 0.7079, 0.8014], ["O", "2a", 0.4805, 0.2564, 0.616]], "relaxed_in": "r²SCAN", "starting_structure": "a calculated one from the Alexandria database"}, "ground_state": {"method": "r²SCAN", "program": "dft", "energy_above_hull_meV_per_atom": 55, "magnetic_order": "antiferromagnetic"}, "notes_on_the_results": {"notes": ["Of the sites that DFT relaxed, the cheapest is O3.", "Relaxing moves the nearest atom, Ir, by 0.16 Å outwards.", "A learned potential (PET-OMat) gave DFT its first guesses, and found no other low minimum by pushing the atoms around this vacancy. Also relaxed: O4 from its first guess, 0.18 eV higher (its largest move is Ca's 1.03 Å and its shortest new contact is Ca–O at 2.35 Å); O2, 0.18 eV higher (its largest move is O's 0.26 Å); O1 from its first guess, 0.43 eV higher (its largest move is Ca's 0.99 Å and its shortest new contact is Ca–O at 2.40 Å); O1 from the undistorted crystal, 0.51 eV higher; O4 from the undistorted crystal, 0.51 eV higher. That comparison is only on the relaxation's coarser k-points.", "The crystal lies above a mixture that has elemental O, so O's chemical potential in it may be above the element's, which would raise the energy by as much.", "The remaining notes are on the crystal's structure and ground state.", "The crystal's relaxation began in space group P2_1/c with 12 atoms in the primitive cell, and didn't keep that symmetry.", "The pattern of the opposed spins is in doubt, since the order that was lowest in rougher runs seems to lack a change of structure by which the ground state gained.", "Spin–orbit coupling takes the ground state's density of states at the Fermi level from 0.14 to 0.09 per eV per atom."]}, "run_times": {"this_property": ["The learned potential PET-OMat, relaxations of a supercell with a vacancy (95 atoms, 4 defect positions): 2.6 min on 16 vCPUs (AMD EPYC).", "r²SCAN relaxation in a fixed cell, 5 runs (16 k-points, spin-polarised): from 2.0 min (95 atoms, 7 steps) to 6.9 min (95 atoms, 9 steps) on 16 vCPUs, summing to 20 min.", "r²SCAN single point (24 atoms, 480 k-points, spin-polarised): 8 s on one H100 GPU.", "r²SCAN single point (24 atoms, 64 k-points, spin-polarised): 63 s on 4 vCPUs (Intel Xeon Platinum 8488C).", "r²SCAN single point, 4 runs (95 atoms, 16 k-points, spin-polarised): 66 s to 3.2 min each on 16 vCPUs, summing to 9.4 min.", "r²SCAN single point (95 atoms, 120 k-points, spin-polarised): 12 min on 32 vCPUs (Intel Xeon).", "r²SCAN relaxation in a fixed cell, 2 runs (95 atoms, 16 k-points, spin-polarised): 6.2 min (9 steps) and 9.6 min (14 steps) on 16 vCPUs.", "Together these used 19 vCPU-hours and 8 s of an H100.", "Its runs, timed or not, include those on the perfect crystal, but not any shared ones behind its element's energy."]}}